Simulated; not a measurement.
{"formula": "Zr4CuAg", "space_group": "P4/mmm", "property": "Bader charges", "method": {"name": "r²SCAN, with Bader's analysis of the density", "program": "our DFT code", "known_error": "In our tests on over 100 crystals, our DFT code's and VASP's mean charges of an element differed by 0.01 e in the median, and by about 0.3 e at most, in perchlorates, where our DFT code's match a calculation with all the electrons."}, "notes": ["A Bader charge is not an oxidation state: in a salt it's usually smaller, and in an alloy it also counts how the atoms share the space.", "Our own script averages the atoms' charges, and gives any maximum of the density on a bond between two like atoms of a non-metal or metalloid to those atoms.", "Electrons between the atoms, as in an electride, count as an atom's unless the density has a maximum there."], "caution": "Some of these results are doubtful; see the notes after them.", "values": {"mean_charges_e": {"Zr": null, "Cu": -1.28, "Ag": -1.17}, "mean_basin_volumes_Å3": {"Zr": 18.9, "Cu": 19.9, "Ag": 24.0}, "electrons_outside_the_atoms_per_formula_unit": null}, "structure": {"cell": {"a": 3.241, "c": 11.592}, "sites": [["Zr", "2g", 0, 0, 0.3301], ["Zr", "2h", 0.5, 0.5, 0.1464], ["Cu", "1a", 0, 0, 0], ["Ag", "1d", 0.5, 0.5, 0.5]], "relaxed_in": "r²SCAN", "starting_structure": "a calculated one from the Open Quantum Materials Database"}, "ground_state": {"method": "r²SCAN", "program": "our DFT code", "energy_above_hull_meV_per_atom": 0, "magnetic_order": "none"}, "notes_on_the_results": {"notes": ["The density has maxima away from the nuclei, whose 0.47 electrons per formula unit belong to no atom.", "Some are so faint that a small change of the density could remove them. Zr has +0.73 e with them and about +0.61 without, so its charge is not settled."]}, "run_times": {"this_property": ["Our DFT code, r²SCAN single point with Bader charges (6 atoms, 726 k-points): 26 s on 4 vCPUs (AMD EPYC)."]}}